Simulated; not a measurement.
{"formula": "Y3RuCu", "space_group": "Pmmn", "property": "electric field gradients and quadrupole couplings", "method": {"name": "r²SCAN", "program": "dft", "known_error": "In our tests on 74 crystals, 83 quadrupole couplings of various elements lay typically 10% from the measured ones, and within 25% four times in five, though small ones can be far off."}, "notes": ["The gradients are for atoms at rest. Vzz is the tensor's principal value of largest size. A coupling is the size of eQVzz/h, for the isotope's tabulated quadrupole moment Q (Stone, IAEA, INDC(NDS)-0833, 2021). A site's number counts its element's sites in the structure's order."], "caution": "Some of these results are doubtful; see the notes after them.", "structure": {"origin_choice": 2, "cell": {"a": 4.081, "b": 9.022, "c": 6.435}, "sites": [["Y", "2a", 0.25, 0.25, 0.2415], ["Y", "4e", 0.25, 0.0583, 0.7247], ["Ru", "2b", 0.25, 0.75, 0.4658], ["Cu", "2b", 0.25, 0.75, 0.0677]], "relaxed_in": "r²SCAN", "starting_structure": "a calculated one from the Alexandria database"}, "values": {"sites": {"Y1": {"Vzz_1e21_V_per_m2": 10.1, "asymmetry": 0.1}, "Y2": {"Vzz_1e21_V_per_m2": 2.05, "asymmetry": 0.14}, "Ru": {"Vzz_1e21_V_per_m2": 6.18, "asymmetry": 0.15, "isotope": "101Ru", "quadrupole_coupling_size_MHz": 68.7, "highest_NQR_line_MHz": 20.5}, "Cu": {"Vzz_1e21_V_per_m2": 3.94, "asymmetry": 0.1, "Vzz_axis": "along a", "isotope": "63Cu", "quadrupole_coupling_size_MHz": 21.0, "highest_NQR_line_MHz": 10.5}}}, "ground_state": {"method": "r²SCAN", "program": "dft", "energy_above_hull_meV_per_atom": 78, "magnetic_order": "none"}, "notes_on_the_results": {"notes": ["By Löwdin's projections, Cu's d orbitals hold 9.70 electrons, and dxy + dx²−y² − (dxz + dyz)/2 − dz² is +0.02, with z along the axis of Vzz. These counts move charge from anions to cations, so they compare only between sites with like neighbours, and to about 0.03 electron. A positive imbalance makes Vzz more positive, but uneven p orbitals, which aren't counted, often outweigh it.", "At Y1, Y2 and Ru, a coarser mesh of k-points may change the gradient by up to a quarter, or by 0.04 × 10²¹ V/m² where it is small."]}, "run_times": {"this_property": ["r²SCAN single point with electric field gradients, 2 runs (10 atoms): 17 s (770 k-points) and 29 s (1,760 k-points) on 16 vCPUs (AMD EPYC).", "r²SCAN single point (10 atoms, 360 k-points): 57 s on 4 vCPUs (AMD EPYC).", "Together these used 16 vCPU-minutes."]}}